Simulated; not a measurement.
{"formula": "ZnSnN2", "space_group": "I-42d", "property": "surface energy and band edges", "of": {"face": "(1 0 1)", "terminations": ["half a plane of Zn, with N at 0.53 Å and Zn at 1.06 Å beneath it as cut", "half a plane of Zn, with N at 0.52 Å and Sn at 1.06 Å beneath it as cut"]}, "method": {"name": "r²SCAN on a slab, with HSE06 for the band edges that are marked so", "program": "dft", "known_error": "We haven't tested such a face's values against measurement."}, "notes": ["The surface stress is rough: in our test on one face of a metal, it went from 0.8 to 1.9 N/m with the mesh and the thickness.", "The cut leaves half of one plane on each side, and a face that ends in a whole plane can have very different values.", "The cut breaks 11.8 Zn–N (2.05 Å) and 3.9 Sn–N (2.07 Å) bonds per nm², for the two new faces together.", "The slab's two sides differ, so its energy and stress are their means, and any pair of numbers is in the order of the terminations.", "The slab is bare and stoichiometric. A learned potential (PET-OMat) chose its cut and starting positions, from which r²SCAN relaxed it, with its middle held. A reconstruction may have been missed.", "The values leave out spin–orbit coupling."], "caution": "Some of these results are doubtful; see the notes after them.", "structure": {"cell": {"a": 4.745, "c": 9.575}, "sites": [["Zn", "4a", 0, 0, 0], ["Sn", "4b", 0, 0, 0.5], ["N", "8d", 0.2468, 0.25, 0.125]], "relaxed_in": "r²SCAN", "starting_structure": "a calculated one from the Open Quantum Materials Database", "slab": {"atoms": 80, "thickness_A": 21.3, "surface_cell": {"a": 5.85, "b": 8.9, "gamma": 102.9}}}, "values": {"mean_surface_energy_J_per_m2": 2.11, "ionisation_energy_eV": null, "electron_affinity_eV": null, "mean_tensile_surface_stress_averaged_over_directions_N_per_m": -0.4, "outer_atoms_move_out_from_slab_middle_A": [{"Zn": -0.48}, {"Zn": -0.56}]}, "ground_state": {"method": "r²SCAN", "program": "dft", "energy_above_hull_meV_per_atom": 8, "magnetic_order": "none"}, "notes_on_the_results": {"notes": ["Once relaxed, the slab seems to have an electric field inside, which tilts its levels from one face to the other. So its levels are unreliable, and aren't given as values.", "The slab has no gap, because its faces have states of their own or charge passes between them. Moments or a larger reconstruction could open a gap and lower the energy.", "Another cut of this face gives 2.22 J/m².", "Another cut of this face, which the learned potential puts about as low or lower, wasn't calculated to the end or failed a check.", "The remaining notes are on the crystal's structure and ground state.", "The crystal lies 8 meV per atom above another structure of this formula, one from the Materials Project in space group Pna2_1.", "In r²SCAN, a gap as narrow as this crystal's is often half the real one, or less."]}, "run_times": {"this_property": ["The learned potential PET-OMat, first guess at the structure, which DFT may not use (8 atoms): 6 s on 4 vCPUs (AMD EPYC).", "The learned potential PET-OMat, screening and relaxations of candidate slabs, 4 runs (at most 128 atoms): from 34 s (1 face) to 6.4 min (13 faces) on 16 vCPUs, summing to 9.2 min.", "r²SCAN relaxation in a fixed cell, 11 runs (cell with vacuum): from 19 s (24 atoms, 25 k-points, 5 steps) to 4.0 min (80 atoms, 35 k-points, 5 steps) on 16 vCPUs (AMD EPYC), summing to 15 min.", "r²SCAN single point, 20 runs: from 25 s (48 atoms, 12 k-points, cell with vacuum) to 6.2 min (80 atoms, 70 k-points, cell with vacuum) on 16 vCPUs (AMD EPYC), summing to 37 min.", "r²SCAN single point, 10 runs: from 13 s (8 atoms, 288 k-points) to 1.8 min (8 atoms, 2,160 k-points) on 4 vCPUs (AMD EPYC), summing to 7.5 min.", "r²SCAN single point with band energies, 2 runs (cell with vacuum): 3.1 min (48 atoms, 25 k-points, bands at 38 k-points) and 4.9 min (80 atoms, 72 k-points, bands at 18 k-points) on 16 vCPUs.", "r²SCAN single point with band energies, 2 runs (8 atoms, bands at 1 k-point): 7 s (147 k-points) and 7 s (6×6×6 k-mesh) on 4 vCPUs (AMD EPYC).", "HSE06 single point (8 atoms, 147 k-points): 16 s on 16 vCPUs (AMD EPYC).", "HSE06 single point, 4 runs (cell with vacuum): from 4.3 min (32 atoms, 9 k-points) to 70 min (48 atoms, 10 k-points) on 16 vCPUs (AMD EPYC), summing to 2.3 h.", "Together these used 56 vCPU-hours.", "These runs were for 6 cuts of its faces together."]}}